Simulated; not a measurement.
{"formula": "C6H16I4N2Pb", "space_group": "P2_1/c", "property": "refractive index and optical absorption", "method": {"name": "r²SCAN with spin–orbit coupling, by independent particles, with the shift that would give HSE06's gap without the coupling, and without excitons, local fields or phonons", "program": "dft", "known_error": "In our tests it missed 15 measured gaps of compounds of Tl, Pb or Bi by 0.4 eV on average, mostly too low, and eight refractive indices were 4% too high."}, "notes": ["Each transition is smeared by 0.1 eV, which limits how well an onset is placed.", "Local fields would lower the index and the absorption most for light polarised perpendicular to its layers. In our tests on four layered semiconductors, that index less the one within the layers was 0.2 to 0.6 too high, so a large birefringence may be half the real one, and a small one many times too small or of the wrong sign.", "If this is a halide perovskite, its gap with the coupling is far too narrow: in our tests by 0.5 eV with germanium, and in static cubic cells by 1.1 to 2.1 with tin and 1.5 with lead.", "The remaining notes are on the crystal's structure and ground state.", "Without spin–orbit coupling, the gap in r²SCAN+rVV10 of a halide of Tl or Pb is typically about 10% too narrow.", "With spin–orbit coupling a gap in r²SCAN+rVV10 is usually too narrow, so it needn't be nearer the real one than the gap without."], "caution": "Some of these results are doubtful; see the notes after them.", "values": {"refractive_index_at_long_wavelengths": 2.02, "electronic_permittivity": 4.08, "refractive_index_at_589_nm": 2.18, "refractive_index_at_589_nm_by_polarisation": {"nearly perpendicular to the bc plane": 2.11, "at 4° from c": 2.21, "along b": 2.22}, "birefringence_at_long_wavelengths": 0.09, "birefringence_at_589_nm": 0.117, "abbe_number": null, "onset_of_direct_absorption_at_1_per_μm_eV": 2.02, "onset_above_band_gap_eV": 0.0, "onset_of_direct_absorption_at_10_per_μm_eV": 2.8, "direct_absorption_at_589_nm_per_μm": 1.9, "efficiency_of_an_ideal_solar_cell_0.5_μm_thick_by_direct_absorption_percent": 19.9}, "structure": {"cell": {"a": 11.806, "b": 8.945, "c": 8.602, "beta": 109.72}, "sites": [["N", "4e", 0.2418, 0.0369, 0.6758], ["H", "4e", 0.1811, 0.531, 0.0906], ["H", "4e", 0.2182, 0.4565, 0.2809], ["H", "4e", 0.235, 0.1442, 0.6276], ["H", "4e", 0.3014, 0.7476, 0.7065], ["H", "4e", 0.3303, 0.6138, 0.9695], ["H", "4e", 0.4298, 0.0538, 0.8052], ["H", "4e", 0.4899, 0.5865, 0.0904], ["H", "4e", 0.4606, 0.7266, 0.3285], ["Pb", "2a", 0, 0, 0], ["C", "4e", 0.3657, 0.5196, 0.2193], ["C", "4e", 0.3817, 0.6846, 0.2325], ["C", "4e", 0.3989, 0.6015, 0.0898], ["I", "4e", 0.0525, 0.6946, 0.8339], ["I", "4e", 0.2779, 0.0854, 0.0983]], "relaxed_in": "r²SCAN+rVV10", "starting_structure": "a measured one from the Crystallography Open Database"}, "ground_state": {"method": "r²SCAN+rVV10", "program": "dft", "energy_above_hull_meV_per_atom": 134, "magnetic_order": "none"}, "notes_on_the_results": {"notes": ["Every transition is moved up by 0.28 eV, which without the coupling would make the least direct gap 2.90 eV, as in HSE06. The coupling narrows r²SCAN's least direct gap by 0.88 eV, to 1.74 eV, which the shift makes 2.02 eV. It narrows r²SCAN's band gap by 0.87 eV, and the same change turns the 2.90 eV in HSE06 into 2.02 eV.", "The absorption at 589 nm is rough: near that height above the edge, a sum on this k-mesh without the coupling is up to 60% off the converged absorption. The absorption that is given below without the coupling is the converged one.", "Some polarisation reaches 1 per μm at 2.02 eV, and at 2.31 eV all of them do, a spread of 0.29 eV. The first polarisation lies along b and the last perpendicular to the bc plane, 90° apart. In between, the strongest absorption falls back to 0.70 per μm, at 2.20 eV.", "Up to 9 eV, the mean ε₂, smoothed by 0.1 eV, has 5 peaks, of which the lowest in energy and the most prominent are 1.2 at 2.5 eV, 2.8 at 3.5 eV, 2.5 at 4.6 eV and 4.0 at 7.5 eV.", "Light of 589 nm lies above the direct gap, so the index there is the real part of a complex one, which we haven't tested and which can change fast with the wavelength. The mean index doesn't rise from 656 nm to 486, where it is 2.23 and 2.13, so it has no Abbe number.", "Sunlight (AM1.5G) offers 14.1 mA/cm² above the band gap of 2.02 eV, of which a film 500 nm thick on a mirror, with no reflection at its front, absorbs 12.6. With only the radiative loss of a perfect absorber with that gap, a film's efficiency would be 19.9%.", "Without the coupling, by the same functional and shift, absorption would reach 1 per μm at 2.90 eV, which is at its band gap of 2.90 eV; the spread between polarisations would be 0.54 eV; the index at 589 nm would be 2.08; the Abbe number would be 8.8; a film's efficiency would be 5.7%.", "The remaining notes are on the crystal's structure and ground state.", "The ground state's band edges weren't searched for again with spin–orbit coupling, so its gap with that may be too wide."]}, "run_times": {"this_property": ["r²SCAN single point, 2 runs (58 atoms): 8 s (12 k-points) and 20 s (54 k-points) on 16 vCPUs (AMD EPYC).", "r²SCAN single point with band energies, 2 runs (58 atoms, 12 k-points): 17 s (bands at 23 k-points) and 36 s (bands at 60 k-points) on 16 vCPUs (AMD EPYC).", "HSE06 single point with band energies (58 atoms, 12 k-points, bands at 6 k-points): 51 s on 32 vCPUs (AMD EPYC).", "r²SCAN+SOC single point with band energies (58 atoms, 12 k-points, with a search for the band edges over many further k-points): 39 s on 16 vCPUs (AMD EPYC).", "r²SCAN+SOC single point with independent-particle optics (58 atoms, 3×3×3 k-mesh, 6×6×6 k-mesh for the optics, 622 bands): 14 min on 16 vCPUs (AMD EPYC).", "r²SCAN single point with independent-particle optics, 2 runs (58 atoms, 311 bands): 67 s (24 k-points, k·p interpolation between the k-points) and 2.8 min (3×3×3 k-mesh, 6×6×6 k-mesh for the optics) on 16 vCPUs (AMD EPYC).", "Together these used 5.9 vCPU-hours."]}}